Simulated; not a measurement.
{"formula": "InGeTe3", "space_group": "R-3", "property": "point defect", "of": {"defect": "interstitial H"}, "method": {"name": "DD-RSH-CAM supercell at one k-point, with the atoms held where r²SCAN+rVV10 left them after a search in PBEsol, and corrected for its size", "program": "VASP 6.6.1, with our DFT code for the band gap and the permittivities, and pydefect 0.10.1 for the correction", "known_error": "Hydrogen's levels were 0.13 eV from measured ones on average in eight semiconductors."}, "notes": ["Charges from +1 to −1 were calculated, in a supercell of 50 atoms whose images lie 10.9 Å apart. There, at one mean-value k-point, away from Γ, VASP relaxed twelve defect structures with PBEsol, and then, with r²SCAN+rVV10, the best at each charge that the defect held. A relaxation stops, often at its first step in the second functional, once it is predicted to gain under 4 meV more in the first or 8 meV in the second, and that gain is counted. One that runs out of steps may have up to 50 meV left. The size correction (after Kumagai and Oba) uses a static permittivity of 10 to 22 by axis.", "Only its likeliest places were calculated, so a lower one may have been missed. Only the nearest neighbours are listed, so longer bonds may be left out.", "The remaining notes are on the crystal's structure and ground state.", "Without spin–orbit coupling, a narrow gap in r²SCAN+rVV10 of a compound of Sb, Te, Hg or Tl can be too wide as well as too narrow.", "With spin–orbit coupling a gap in r²SCAN+rVV10 is usually too narrow, so it needn't be nearer the real one than the gap without."], "structure": {"cell": {"a": 7.144, "c": 21.591}, "sites": [["In", "6c", 0, 0, 0.1664], ["Ge", "6c", 0, 0, 0.4442], ["Te", "18f", 0.0012, 0.348, 0.4119]], "relaxed_in": "r²SCAN+rVV10", "starting_structure": "a calculated one from the Open Quantum Materials Database"}, "values": {"host_band_gap_eV": 1.23, "stable_charges": [1, -1], "transition_levels": [{"charges": "+1/-1", "above_valence_band_eV": 0.97, "below_conduction_band_eV": 0.26}]}, "ground_state": {"method": "r²SCAN+rVV10", "program": "our DFT code", "energy_above_hull_meV_per_atom": 0, "magnetic_order": "none"}, "notes_on_the_results": {"notes": ["VASP then ran DD-RSH-CAM on three of the defect's structures and on the perfect cell, with the atoms held. Those are the states that were stable in r²SCAN or might become so, and the hybrid hasn't tested any other charge. The valence-band top is the perfect cell's highest level, moved by r²SCAN's step from its k-point to the true top, and the gap of 1.2 eV is DD-RSH-CAM's by our DFT code. These values leave out spin–orbit coupling, which narrows the ground state's gap by 0.16 eV. DD-RSH-CAM's share of exact exchange falls from 100% at short range to 8% at long range, which is the inverse of the crystal's electronic permittivity, and is half way between at 0.4 Å.", "As the Fermi level rises through the gap, the defect's charge goes from +1 to −1. (+1/−1) lies 0.97 eV above the valence-band top and 0.26 eV below the conduction-band bottom. It takes more than one electron at once (negative U), and there the charge 0 lies 0.25 eV higher by a hydrogen-like estimate.", "Counting from the valence-band top, the study from r²SCAN+rVV10's energies, in HSE06's gap of 1.1 eV, has (+1/−1) at 0.89 eV. That puts (+1/−1) 0.26 eV below HSE06's conduction-band bottom.", "At a charge of +1, it has 2 Te at 1.87 to 2.03 Å. At a charge of −1, it has 1 Ge at 1.59 Å, and one Ge atom has moved 0.7 Å towards it."]}, "run_times": {"this_property": ["Our DFT code, r²SCAN DFPT permittivity and Born charges with their ground state (10 atoms, 81 k-points, 9×9×9 k-mesh for the density and further k-points of its own for the field's response): 2.2 min on 16 vCPUs (AMD EPYC).", "Our DFT code, RPA@r²SCAN dielectric matrix at one q-point with its ground state (10 atoms, 4 k-points, 1,327 empty bands, 150 eV screening cutoff): 41 s on 16 vCPUs (AMD EPYC).", "Our DFT code, DD-RSH-CAM single point (10 atoms, 4×4×4 k-mesh): 2.2 min on 16 vCPUs (AMD EPYC).", "Our DFT code, DD-RSH-CAM's screened stand-in single point with band energies (10 atoms, 4×4×4 k-mesh, bands at 3 k-points): 2.7 min on 16 vCPUs (AMD EPYC).", "Our DFT code, r²SCAN single point, 2 runs (10 atoms): 7 s (50 k-points) and 13 s (128 k-points) on 4 vCPUs (AMD EPYC).", "Our DFT code, r²SCAN single point with band energies, 2 runs (10 atoms, 81 k-points): 7 s (bands at 60 k-points) and 8 s (bands at 88 k-points) on 16 vCPUs (AMD EPYC).", "Our DFT code, r²SCAN single point with band energies, 5 runs (10 atoms): from 10 s (81 k-points, bands at 7 k-points) to 23 s (81 k-points, bands at 19 k-points) on 4 vCPUs, summing to 69 s.", "Our DFT code, HSE06 single point with band energies (10 atoms, 4×4×4 k-mesh, bands at 3 k-points): 1.7 min on 16 vCPUs (AMD EPYC).", "Our DFT code, r²SCAN DFPT Γ-point phonons, permittivity and Born charges with their ground state (10 atoms, 81 k-points, 9×9×9 k-mesh for the density and further k-points of its own for the field's response): 2.8 min on 16 vCPUs (AMD EPYC).", "pydefect, finite-size charge corrections, 14 runs: 2 to 3 s each on 4 vCPUs (AMD EPYC), summing to 31 s.", "Its runs, timed or not, include those on the perfect crystal, and the semilocal search for the defect's structures."]}}